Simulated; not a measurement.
{"formula": "V2Fe3Ge", "space_group": "P6_3/mmc", "property": "relaxed structure and formation energy", "method": {"name": "r²SCAN", "program": "dft", "known_error": "On magnetic metals in our tests, it missed measured formation enthalpies by 0.08 eV per atom and volumes by 2% on average. Its competing phases and elements may have used any of our builds. Put on one zero, their energies agreed within 0.13 meV per atom in nine of ten, but about one magnetic run in fifty ended in another state."}, "notes": ["A learned potential took the relaxation's first steps, and DFT finished it. No distortion of lower symmetry was looked for, except any that an order of spins or orbitals brings, so the crystal may be unstable against one.", "The hull is built from a list of measured and predicted phases of these elements, in the same method. Most of those were relaxed by a learned potential and then loosely by DFT, which in a few left the potential's cell as it was.", "In our tests the cohesive energies of 22 transition metals missed by 0.4 eV per atom on average, and a compound carries its elements' errors in proportion.", "The states at the Fermi level are averaged over about 0.1 eV.", "The formation energy is relative to bcc V, ferromagnetic bcc Fe and diamond Ge.", "Our list of phases has no other structure of this formula, so none was compared.", "r²SCAN puts the magnetic metals Cr, Fe and Co too low in energy beside many of their compounds, so one that has been made can seem unstable, most of all where that element is among its competing phases. In our tests, the formation energies of CoSb, Co₂P, Zr₂Co, HfCo₂, FeGe, FeSi and Cr₃Si lay about 0.1 to 0.2 eV per atom above measured ones, but those of Pt's alloys with Cr or Fe (CrPt₃, FePt, FePt₃ and Fe₃Pt) lay about as far below.", "r²SCAN can give a metal moments that are too large, or that the real one lacks, and can choose the wrong order.", "r²SCAN's large moments on V made several metals' volumes over 5% too large in our tests."], "structure": {"cell": {"a": 4.737, "c": 7.975}, "sites": [["V", "4f", "1/3", "2/3", 0.0661], ["Fe", "6h", 0.8282, 0.6564, 0.25], ["Ge", "2a", 0, 0, 0]], "relaxed_in": "r²SCAN", "before_relaxation": {"source": "a calculated one from the Alexandria database", "space_group": "P6_3/mmc", "cell": {"a": 4.722, "c": 7.698}, "sites": [["V", "4f", "1/3", "2/3", 0.0697], ["Fe", "6h", 0.8263, 0.6526, 0.25], ["Ge", "2a", 0, 0, 0]]}}, "values": {"formation_energy_eV_per_atom": -0.104, "energy_above_hull_meV_per_atom": 121, "cohesive_energy_eV_per_atom": 4.64, "band_gap_eV": 0.0, "states_at_fermi_level_per_eV_per_atom": 0.9, "unenhanced_sommerfeld_coefficient_mJ_per_K2_per_mol_of_atoms": 2.11, "density_g_per_cm3": 7.33, "volume_Å3_per_atom": 12.91, "magnetic_order": "antiferromagnetic", "kind_of_order_is_decided_in_this_method": true, "net_moment_μB_per_formula_unit": 0.0, "dimensions_of_bonding": 3, "is_polar": false, "nearest_neighbours_Å": {"Fe–Fe": 2.3, "Fe–Ge": 2.44, "V–Ge": 2.79}, "neighbours": {"V": "3 Ge at 2.79 Å, 9 Fe (6 at 2.79 and 3 at 2.85 Å) and 4 V at 2.93 Å", "Fe": "4 Fe (2 at 2.30 and 2 at 2.44 Å), 2 Ge at 2.44 Å and 6 V (4 at 2.79 and 2 at 2.85 Å) [icosahedron]", "Ge": "6 Fe at 2.44 Å and 6 V at 2.79 Å [icosahedron]"}, "shortest_distances_of_other_pairs_Å": {"Ge–Ge": 3.99}, "lowest_mixture_of_other_formulas": [{"formula": "VFe7", "space_group": "I4/mmm", "share_of_atoms": 0.516, "formation_energy_eV_per_atom": -0.08, "structure_is_from": "our own calculations"}, {"formula": "V5Ge3", "space_group": "I4/mcm", "share_of_atoms": 0.43, "formation_energy_eV_per_atom": -0.422, "structure_is_from": "the Materials Project"}, {"formula": "Fe9Ge", "space_group": "C2/m", "share_of_atoms": 0.054, "formation_energy_eV_per_atom": -0.05, "structure_is_by_analogy": true}], "energy_above_that_mixture_meV_per_atom": 121}, "run_times": {"relaxation_and_ground_state": ["The learned potential PET-OMat, first guess at the structure, which DFT may not use (12 atoms): 11 s on 4 vCPUs (AMD EPYC).", "r²SCAN single point, 12 runs (12 atoms): from 10 s (405 k-points, light settings) to 64 s (405 k-points, spin-polarised, light settings) on 4 vCPUs (Intel Xeon), summing to 6.3 min.", "r²SCAN single point, 19 runs (spin-polarised): from 16 s to 2.2 min (both of those: 12 atoms, 405 k-points, light settings) on 16 vCPUs, summing to 14 min.", "r²SCAN relaxation, 4 runs (12 atoms, 320 k-points, spin-polarised): from 19 s (7 steps) to 34 s (5 steps) on 16 vCPUs (Intel Xeon), summing to 1.8 min.", "r²SCAN single point (12 atoms, 320 k-points, spin-polarised, light settings): 7.4 min on 4 vCPUs (Intel Xeon).", "r²SCAN single point with band energies (12 atoms, 847 k-points, bands at 138 k-points, spin-polarised): 23 s on 16 vCPUs (AMD EPYC).", "Together these used 5.2 vCPU-hours."]}}